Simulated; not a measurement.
{"formula": "Cs2Ba(SeO3)2", "space_group": "R-3m", "property": "spin–orbit splittings at the band edges", "method": {"name": "r²SCAN with spin–orbit coupling", "program": "dft", "known_error": "In our tests on 11 semiconductors with no atom heavier than tellurium, r²SCAN's split-off energies were typically 5% under the measured ones (in Carrier and Wei, arXiv:cond-mat/0403409), while its gaps are usually too narrow, and its spin splittings have had only one test against measurement (Sakano et al., arXiv:1205.3005)."}, "notes": ["The bands, and so the gap, were made self-consistent with spin–orbit coupling, with no atom moved.", "The crystal has an inversion, which with time reversal keeps every level twofold, so no band's spins are split.", "Coordinates of k are in the reciprocal axes of the conventional cell.", "The remaining notes are on the crystal's structure and ground state.", "The gap in r²SCAN is typically 20 to 30% too narrow, by our tests."], "caution": "Some of these results are doubtful; see the notes after them.", "structure": {"cell": {"a": 6.198, "c": 21.662}, "sites": [["Cs", "6c", 0, 0, 0.199], ["Ba", "3a", 0, 0, 0], ["Se", "6c", 0, 0, 0.3835], ["O", "18h", 0.1445, 0.8555, 0.5848]], "relaxed_in": "r²SCAN", "starting_structure": "a calculated one, made by putting other elements into a structure from the Materials Project or the Crystallography Open Database and relaxing it with the learned potential PET-OMat"}, "values": {"r²SCAN_gap_without_the_coupling_eV": 4.67, "r²SCAN_gap_with_the_coupling_eV": 4.67, "valence_top_at": "zone-boundary point k = (0, 0, 1.5)", "conduction_bottom_at": "near k = (0.28, 0.28, 0)", "valence_spin_splitting_meV": 0, "valence_spin_splitting_coefficient_α_eV_Å": 0, "conduction_spin_splitting_meV": 0, "conduction_spin_splitting_coefficient_α_eV_Å": 0}, "ground_state": {"method": "r²SCAN", "program": "dft", "energy_above_hull_meV_per_atom": 35, "magnetic_order": "none"}, "notes_on_the_results": {"notes": ["Without the coupling, the conduction edge at the zone-boundary point k = (0, 0, 1.5) has three levels within 255 meV. With it, the second pair of levels there lies 233 meV higher than the first, and the third 273 meV higher. The closest fit to one threefold level has a split-off energy of 55 meV. That doesn't count as a value, since unrelated levels can fit an energy so far under their spread by chance.", "Without the coupling, the valence edge isn't a threefold level that lies clear of the other bands, so it gets no split-off energy."]}, "run_times": {"this_property": ["r²SCAN+SOC single point with band energies (11 atoms, 50 k-points, with a search for the band edges over many further k-points): 9 s on 16 vCPUs (Intel Xeon)."]}}